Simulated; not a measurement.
{"formula": "La6Ir2O", "space_group": "P2_1/c", "property": "surface energy and work function", "of": {"face": "(1 0 -1)", "terminations": ["O, with Ir at 0.36 Å beneath it as cut", "Ir, with La at 0.50 Å beneath it as cut"]}, "method": {"name": "r²SCAN on a slab", "program": "dft", "known_error": "In our r²SCAN tests, work functions were 0.2 eV too low on average and up to 0.7 (37 faces of 16 crystals), and five elements' mean surface energies within 21% of measurement; compounds' are untested."}, "notes": ["The surface stress is rough: in our test on one face of a metal, it went from 0.8 to 1.9 N/m with the mesh and the thickness.", "The slab's two sides differ, so its energy and stress are their means, and any pair of numbers is in the order of the terminations.", "The slab is bare and stoichiometric. A learned potential (PET-OMat) chose its cut and starting positions, from which r²SCAN relaxed it, with its middle held. A reconstruction may have been missed, and no other thickness was tried.", "The values leave out spin–orbit coupling."], "caution": "Some of these results are doubtful; see the notes after them.", "values": {"mean_surface_energy_J_per_m2": 0.87, "work_function_eV": [2.9, 3.02], "mean_tensile_surface_stress_averaged_over_directions_N_per_m": -0.4, "outer_atoms_move_out_from_slab_middle_A": [{"O": -0.78}, {"Ir": -0.62}]}, "structure": {"cell": {"a": 6.713, "b": 7.318, "c": 11.991, "beta": 122.04}, "sites": [["La", "4e", 0.1133, 0.179, 0.438], ["La", "4e", 0.2525, 0.6581, 0.4313], ["La", "4e", 0.3652, 0.0481, 0.2366], ["Ir", "4e", 0.1817, 0.1083, 0.7352], ["O", "2a", 0, 0, 0]], "relaxed_in": "r²SCAN", "starting_structure": "a calculated one from the Alexandria database", "slab": {"atoms": 36, "thickness_A": 13.4, "surface_cell": {"a": 7.32, "b": 10.17, "gamma": 90.0}}}, "ground_state": {"method": "r²SCAN", "program": "dft", "energy_above_hull_meV_per_atom": 30, "magnetic_order": "none"}, "notes_on_the_results": {"notes": ["Relaxing moves O atoms by up to 1.0 Å, so the values are of a face that has rearranged, and may no longer end as it was cut.", "The cut breaks 18.8 La–La (3.61 to 4.01 Å), 8.1 La–Ir (2.80 to 3.38 Å) and 4.0 La–O (2.52 to 2.69 Å) bonds per nm², for the two new faces together.", "Another cut of this face, which the learned potential puts about as low or lower, wasn't calculated to the end or failed a check.", "The remaining notes are on the crystal's structure and ground state.", "Started from a learned potential's guess instead, DFT relaxes the crystal into another form, with space group P2_1/c and 27.93 Å³ per atom, which is 4 meV per atom lower."]}, "run_times": {"this_property": ["The learned potential PET-OMat, first guess at the structure, which DFT may not use (18 atoms): 10 s on 4 vCPUs (AMD EPYC).", "The learned potential PET-OMat, screening and relaxations of candidate slabs, 3 runs (at most 112 atoms): from 62 s (1 face) to 4.2 min (14 faces) on 16 vCPUs, summing to 7.4 min.", "r²SCAN relaxation in a fixed cell, 5 runs (cell with vacuum): from 2.6 min (36 atoms, 24 k-points, 8 steps) to 6.7 min (72 atoms, 12 k-points, 10 steps) on 16 vCPUs (AMD EPYC), summing to 23 min.", "r²SCAN single point, 8 runs: from 65 s (18 atoms, 486 k-points) to 4.7 min (72 atoms, 24 k-points, cell with vacuum) on 16 vCPUs (AMD EPYC), summing to 20 min.", "r²SCAN single point (18 atoms, 504 k-points): 2.8 min on 4 vCPUs (Intel Xeon 6975P-C).", "r²SCAN single point (36 atoms, 280 k-points): 7 s on one H100 GPU.", "Together these used 14 vCPU-hours and 7 s of an H100.", "These runs were for 5 cuts of its faces together."]}}